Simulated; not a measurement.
{"formula": "Ag3IrBr2F6", "space_group": "C2/m", "property": "magnetic ground state among collinear orders", "method": {"name": "r²SCAN", "program": "The DFT code, and the DFT code for spin–orbit coupling, in r²SCAN's locally collinear form", "known_error": "On insulators without a U in our tests, it told rightly whether a magnet has a net moment or is an antiferromagnet in 124 of 135, missed measured ordered moments by 0.4 μB on average, and gave an order to 9 of 22 that really have none. Its competing phases and elements may have used any of our builds. Put on one zero, their energies agreed within 0.13 meV per atom in nine of ten, but about one magnetic run in fifty ended in another state."}, "notes": ["The moments are spins alone, and a site's is that within a sphere whose radius is about 0.4 of its atom's shortest bond. That holds only a third to three quarters of a 4d or 5d ion's spin.", "A label such as Ag1 counts that element's sites, in the structure's order.", "The values with spin–orbit coupling rest on a further run, with no atom moved and the spins started along c. All the others leave it out.", "The magnetic orders were compared without spin–orbit coupling, which is strong on Ir, and can change which is lowest."], "caution": "Some of these results are doubtful; see the notes after them.", "values": {"magnetic_order": "antiferromagnetic", "kind_of_order_is_decided_in_this_method": true, "net_moment_μB_per_formula_unit": 0.0, "site_moments_μB": {"Ag1": [0.06, -0.06], "Ir": [0.71, -0.71], "F1": [0.12, -0.12], "F2": [0.06, -0.06]}, "with_spin_orbit": {"sizes_of_spin_moments_μB": {"Ir": 0.56}}, "without_it_on_the_same_k_points": {"sizes_of_spin_moments_μB": {"Ir": 0.72}}, "list_of_orders": [{"order": "the ground state's order (spins opposed in none of the Ir–Ir pairs at 4.72 Å, none at 6.74 Å and all at 7.52 Å)", "energy_meV_per_magnetic_atom": -14.6}, {"order": "spins opposed in all of the Ir–Ir pairs at 4.72 Å, none at 6.74 Å and all at 7.52 Å", "energy_meV_per_magnetic_atom": -11.5}, {"order": "spins opposed in none of the Ir–Ir pairs at 4.72 Å, all at 6.74 Å and half at 7.52 Å", "energy_meV_per_magnetic_atom": -8.6}, {"order": "spins opposed in all of the Ir–Ir pairs at 4.72 Å, all at 6.74 Å and half at 7.52 Å", "energy_meV_per_magnetic_atom": -7.6}, {"order": "parallel spins", "energy_meV_per_magnetic_atom": 0}]}, "structure": {"cell": {"a": 13.439, "b": 6.741, "c": 4.721, "beta": 88.87}, "sites": [["Ag", "2a", 0, 0, 0], ["Ag", "4f", 0.25, 0.25, 0.5], ["Ir", "2d", 0, 0.5, 0.5], ["Br", "4i", 0.1883, 0, 0.1323], ["F", "4i", 0.3862, 0, 0.739], ["F", "8j", 0.0653, 0.2925, 0.7076]], "relaxed_in": "r²SCAN", "starting_structure": "a calculated one from the Alexandria database"}, "ground_state": {"method": "r²SCAN", "program": "The DFT code, and the DFT code for spin–orbit coupling, in r²SCAN's locally collinear form", "energy_above_hull_meV_per_atom": 0}, "notes_on_the_results": {"notes": ["By their coarse meshes of k-points, the list's energies can be several meV off.", "Spins are parallel out to 6.74 Å, and opposed in all of the Ir–Ir pairs at 7.52 Å and in none at 8.23 Å. The spins form alternating (100) layers, 6.7 Å apart.", "This is the lowest state found from 13 collinear starts. The list's distances and energies, per Ir, are from rougher runs with fewer k-points, on the structure relaxed from parallel spins. With the two compared states relaxed and with the full k-points, this state lies 14.0 meV per Ir below parallel spins. The list leaves out further states, from −4.0 up.", "Without a U, the gap in r²SCAN of a compound with moments on an open d shell can be several times too narrow.", "The two runs' gaps are none with the coupling and 0.06 eV without it, where one under 0.05 eV counts as none. The run with the coupling was started afresh, and also from larger moments. The starts ended within 0.1 meV per atom of each other, and the first is given. The spins' common axis was held where it started, and another may be lower in energy.", "With spin–orbit coupling, Ir's spin density can point many ways within each atom, and r²SCAN has no unique form for that. The run with it takes the locally collinear form, which follows the spin's direction at each point. The gap and Ir's spin can depend strongly on that choice, and on the code. The projected form, which is the DFT code's default and takes only the spin along one axis, tends to give narrower gaps, and the multicollinear form wider ones. None is known to be the most accurate.", "The integral of the spin density's size, whatever its direction, is 1.49 μB per formula unit with the coupling and 1.79 without it."]}}